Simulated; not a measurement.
{"formula": "Ru5Pt4", "space_group": "I4/mmm", "property": "optical response and colour of a metal", "method": {"name": "r²SCAN", "program": "dft", "known_error": "In our tests on 21 metals, its reflectance near 633 nm missed the measured one by 4 percentage points in the median, but by 19 to 28 in copper, TiN and AuAl₂, and in an earlier test by 38 in VN."}, "notes": ["The spectrum is that of independent particles, without local fields or spin–orbit coupling. The free electrons' damping isn't calculated, but taken as 0.1 eV. The transitions between bands are smeared by 0.1 eV, and their lifetimes, which would smooth peaks and dips, are left out.", "A reflectance is a flat surface's at normal incidence, and the colour is that of its mirror reflection in daylight. They and ε are means over polarisations. The film is free-standing and has that mean ε, and the sunlight is AM1.5G. The sphere is far smaller than the wavelength, and a value for a range is a mean over photon energy.", "The lowest plasmon is taken as the first energy at which ε₁ rises through zero with an ε₂ under 2, or under 5 if that zero is sharp."], "values": {"unscreened_plasma_energy_of_free_electrons_eV": 5.13, "least_unscreened_plasma_energy_over_polarisations_eV": 4.98, "polarisation_of_plasmon_and_onset": "none, as they are those of the mean ε", "lowest_plasmon_eV": null, "interband_onset_eV": null, "reflectance_percent": {"450 nm": 74, "550 nm": 77, "633 nm": 79, "650 nm": 79}, "permittivity_at_633_nm": {"ε1": -31, "ε2": 38}, "interband_ε2": {"0.5 eV": 302, "0.75 eV": 145, "1 eV": 108, "1.25 eV": 78, "1.5 eV": 60, "2 eV": 36, "3 eV": 19, "5 eV": 5.7}, "plasmonic_quality_−ε1/ε2_at_633_nm": 0.81, "colour_CIELAB": {"L*": 90, "a*": 0, "b*": 2, "C*": 2}, "sunlight_absorbed_by_an_opaque_piece_percent": 20, "daylight_through_a_10_nm_film_percent": 9, "width_of_hyperbolic_range_eV": 0.0, "absorption_of_a_small_sphere_in_water_um2_per_um3": {"400 to 700 nm": 6.8, "700 to 1350 nm": 1.6}, "mean_interband_ε2_from_800_to_2500_nm": 122}, "structure": {"cell": {"a": 8.178, "c": 3.839}, "sites": [["Ru", "2a", 0, 0, 0], ["Ru", "8h", 0.3392, 0.3392, 0], ["Pt", "8i", 0.3247, 0, 0]], "relaxed_in": "r²SCAN", "starting_structure": "a calculated one from the Alexandria database"}, "ground_state": {"method": "r²SCAN", "program": "dft", "energy_above_hull_meV_per_atom": 14, "magnetic_order": "none"}, "notes_on_the_results": {"notes": ["The free electrons' plasma energy is 5.13 eV (5.0 across c and 5.4 along c). The mean ε₁ first rises through zero at 9.56 eV, but with an ε₂ of 2.7 that is too damped to count as a plasmon. With such a loss a zero counts only if its width is under a fifth of its energy, and this one's width is 9.02 eV. The mean ε has no plasmon up to 24 eV.", "The mean ε₂ of the transitions between bands is already over 1 at 0.3 eV, the lowest energy that is looked at, so no onset is given.", "The absorption of a small sphere of it in water has no strong, clear peak between 0.5 and 5 eV, but rises to 56 μm² per μm³ by 5 eV. The sphere's plasmon needs ε₁ near −3.5 and a small ε₂."]}, "run_times": {"this_property": ["r²SCAN single point with independent-particle optics (9 atoms, 648 k-points, 164 bands, k·p interpolation between the k-points): 2.9 min on 4 vCPUs (AMD EPYC)."]}}